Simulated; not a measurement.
{"formula": "ThNiSn", "space_group": "F-43m", "property": "orbital make-up of the electronic states", "method": {"name": "r²SCAN, with Löwdin's projections of the states", "program": "our DFT code", "known_error": "In our tests on 61 crystals, our DFT code and VASP agreed within 0.05 eV on a centre and 1 point on a share nine times in ten, but another choice of orbitals often changes a share by 10 to 60% of itself, and typically moves a centre by 0.1 eV, or by 0.3 for an early metal's d and 0.7 for a metal's p."}, "notes": ["Our DFT code projects the states on free atoms' orbitals, made orthogonal by Löwdin's method, and our own script averages over energy, so counts and shares are approximate.", "A shell's centre is the mean energy of the middle 80% of its filled states, over all its element's atoms, and its marks are the means around their 10% and 90% points. Its count includes its share of the bonds, so a formally empty shell has one too.", "Energies are from the valence-band top, and states are counted down to −12 eV, or −17 for Th 6d, Sn 5s and Sn 5p. A shell may have gaps between its marks, so its centre is a mean and needn't be a level. Weight in a distant band can pull a mark far out, and the centre too.", "The shares of the highest filled and the lowest empty state are means over any states that are degenerate with them. Those within 0.3 eV can differ, since a flatter band nearby can outweigh that state.", "In reality the 5f states of Th are much changed by spin–orbit coupling and by correlation, which are left out, so their figures are only a rough guide.", "The rest of the states lies in shells that aren't named, such as most elements' outer s, or in no orbital, as between the atoms. Most metals' empty p shells aren't projected on, so their neighbours' counts and shares take in part of that weight.", "The d shell of Th is wide enough to take in part of the neighbours' states, so its weight in the filled states can be too high.", "The f shell of Th is empty in the free atom, so its count is mixed in from other states, and its weight in the filled states depends much on the projection.", "r²SCAN puts the empty f levels of Th too low, so their share of the lowest empty states can be too high.", "The remaining notes are on the crystal's structure and ground state.", "The ground state's two gaps alone don't show whether spin–orbit coupling has inverted the bands.", "In an intermetallic compound, boride, carbide or silicide of a transition metal, the gap in r²SCAN can be too wide as well as too narrow.", "With spin–orbit coupling a gap in r²SCAN is usually too narrow, unless the bands are inverted, so it needn't be nearer the real one than the gap without."], "caution": "The crystal's structure or ground state is in some doubt; see the notes after the results.", "structure": {"cell": {"a": 6.561}, "sites": [["Th", "4a", 0, 0, 0], ["Ni", "4c", 0.25, 0.25, 0.25], ["Sn", "4b", 0.5, 0.5, 0.5]], "relaxed_in": "r²SCAN", "starting_structure": "a measured one from the Crystallography Open Database"}, "values": {"filled_shells": {"Th 6d": {"electrons_per_atom": 3.0, "centre_eV": -2.04, "lower_mark_eV": -5.8, "upper_mark_eV": -0.4}, "Th 5f": {"electrons_per_atom": 0.5, "centre_eV": -1.44, "lower_mark_eV": -3.4, "upper_mark_eV": -0.4}, "Ni 3d": {"electrons_per_atom": 8.8, "centre_eV": -1.69, "lower_mark_eV": -2.6, "upper_mark_eV": -0.8}, "Sn 5s": {"electrons_per_atom": 1.3, "centre_eV": -7.2, "lower_mark_eV": -7.8, "upper_mark_eV": -4.5}, "Sn 5p": {"electrons_per_atom": 2.9, "centre_eV": -1.97, "lower_mark_eV": -3.7, "upper_mark_eV": -0.3}}, "shares_within_0.3_eV_of_the_valence_band_top_percent": {"Sn 5p": 47, "Ni 3d": 25, "Th 6d": 15, "Th 5f": 7, "the rest": 6}, "shares_within_0.3_eV_of_the_conduction_band_bottom_percent": {"Th 6d": 35, "Ni 3d": 34, "Sn 5p": 19, "Th 5f": 8, "the rest": 4}, "shares_of_the_highest_filled_state_percent": {"Sn 5p": 60, "Ni 3d": 15, "Th 5f": 12, "Th 6d": 6, "the rest": 7}, "shares_of_the_lowest_empty_state_percent": {"Ni 3d": 42, "Th 6d": 33, "Sn 5p": 14, "Th 5f": 5, "Sn 5s": 1, "the rest": 5}}, "ground_state": {"method": "r²SCAN", "program": "our DFT code", "energy_above_hull_meV_per_atom": 0, "magnetic_order": "none"}, "notes_on_the_results": {"notes": ["These states are calculated without spin–orbit coupling, which would split Sn 5p, Th 5f and Th 6d, and could mix or swap the make-up of the band edges.", "The remaining notes are on the crystal's structure and ground state.", "Learned potentials relaxed some other structures of this formula and put them higher, and DFT didn't calculate them, so one may still be lower."]}, "run_times": {"this_property": ["Our DFT code, r²SCAN single point with density of states (3 atoms, 8×8×8 k-mesh, 15×15×15 k-mesh for the density of states): 11 s on 4 vCPUs (AMD EPYC)."]}}